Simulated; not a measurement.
{"formula": "MgCrRu2", "space_group": "P4/mmm", "property": "magnetic ordering temperature, exchange couplings and magnons", "method": {"name": "r²SCAN linear response, with a classical Monte Carlo", "program": "The DFT code and UppASD 6.0.2"}, "notes": ["The spins are turned slightly, with all the electrons free to relax, and the energy is mapped on E = −Σ J e·e over pairs of unit vectors, so a positive J favours parallel spins.", "The Curie–Weiss temperature is much rougher than an ordering temperature, and can have the wrong sign where couplings compete.", "A coupling's neighbours are the number of such pairs that an atom of its first site has, on average.", "The remaining notes are on the crystal's structure and ground state.", "r²SCAN puts the magnetic metals Cr, Fe and Co too low in energy beside many of their compounds, so one that has been made can seem unstable, most of all where that element is among its competing phases.", "r²SCAN can give a metal moments that are too large, or that the real one lacks, and can choose the wrong order."], "caution": "Some of these results are doubtful; see the notes after them.", "values": {"neel_temperature_K": 209, "mean_field_temperature_K": 284, "curie_weiss_temperature_K": 261, "model_keeps_the_order": true, "magnon_bandwidth_meV": 186, "fastest_magnon_speed_km_per_s": 12, "slowest_magnon_speed_km_per_s": 6.4, "mean_spins_by_hirshfeld_partitioning_μB": {"Cr": 1.19}, "chief_couplings": [{"pair": "Cr–Cr", "distance_Å": 2.95, "neighbours": 4, "spins": "parallel", "J_meV": 9.7}, {"pair": "Cr–Cr", "distance_Å": 4.17, "neighbours": 4, "spins": "parallel", "J_meV": 2.7}, {"pair": "Cr–Cr", "distance_Å": 5.9, "neighbours": 4, "spins": "parallel", "J_meV": 8.0}, {"pair": "Cr–Cr", "distance_Å": 6.33, "neighbours": 2, "spins": "opposed", "J_meV": -2.4}, {"pair": "Cr–Cr", "distance_Å": 6.6, "neighbours": 8, "spins": "parallel", "J_meV": -1.5}, {"pair": "Cr–Cr", "distance_Å": 9.33, "neighbours": 8, "spins": "parallel", "J_meV": -0.6}, {"pair": "Cr–Cr", "distance_Å": 11.8, "neighbours": 4, "spins": "parallel", "J_meV": 1.2}]}, "structure": {"cell": {"a": 2.951, "c": 6.326}, "sites": [["Mg", "1a", 0, 0, 0], ["Cr", "1b", 0, 0, 0.5], ["Ru", "2h", 0.5, 0.5, 0.2746]], "relaxed_in": "r²SCAN", "starting_structure": "a calculated one from the Alexandria database"}, "ground_state": {"method": "r²SCAN", "program": "dft", "energy_above_hull_meV_per_atom": 117, "magnetic_order": "antiferromagnetic", "kind_of_order_is_decided_in_this_method": false}, "notes_on_the_results": {"notes": ["In this calculation it is a metal. The moment on Ru (0.18 μB) counts as induced, and not as a spin. Induced moments are by Hirshfeld's partitioning. The spins of Cr are given the atoms' own moments, by Hirshfeld's partitioning, since the DFT code's figure for the moment that turns with each is much smaller, or of the other sign. The magnons depend on that choice, and are rough.", "All of one atom's couplings add up to: Cr +73.4 meV. In such a sum each counts as positive where it favours this order. The model fades them out between 12 and 24 Å, and each sum is of the faded ones, though the chief couplings are given whole. In the model, parallel spins lie 3.0 meV per spin above this order, with the structure held.", "In the model this order is stable against every small turn, so no spiral, canting or other order lies lower.", "Moments this small change their size as they turn, which the model leaves out, so the temperatures may be wrong by a factor of two or more.", "The magnons are from linear spin-wave theory without anisotropy. The higher magnons would be broadened by the electrons' spin flips. The model holds these small moments at a fixed size, so its magnons may be far off.", "The response is on a k-mesh of 784 points, with a smearing of 0.1 eV.", "A metal's distant couplings converge slowly. In our test on 142 metals of up to 16 atoms, by the force theorem, a k-mesh 1.5 times as fine, with the couplings faded out by 36 Å, changed the mean-field temperature by a median 1%. It changed those stiffnesses and magnon speeds that we would give as values by a median 3%, and one in ten by over 14%, and it reversed the order's stability against small turns in 9 of the metals.", "The remaining notes are on the crystal's structure and ground state.", "The magnetic order is undecided, since the lowest states are too close to rank with confidence."]}, "run_times": {"this_property": ["r²SCAN single point (8 atoms, 243 k-points, spin-polarised, light settings): 8 s on 4 vCPUs (Intel Xeon).", "r²SCAN single point with exchange couplings (8 atoms, 784 k-points, spin-polarised): 16 min on 8 vCPUs (Intel Xeon).", "UppASD, classical Heisenberg Monte Carlo temperature scan with the model's ground state and spin waves (2 spins and 1,026 couplings per cell, supercells of some thousands of spins): 11 min on 2 vCPUs (AMD EPYC).", "Together these used 2.5 vCPU-hours."]}}